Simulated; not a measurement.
{"formula": "CoSnTeO6", "space_group": "P-31c", "property": "dielectric response", "method": {"name": "r²SCAN+U (U = 2.3 eV on Co) finite displacements for the vibrations and the Born charges, by forces and Berry phases, and HSE06 perturbation theory for the electronic permittivity, at 0 K, in its magnetic order", "program": "dft", "known_error": "In our tests of this method on magnetic insulators in which HSE06 gave a value, most of them with a U, the electronic permittivity was typically 5% from the measured one (12 crystals, whose mean errors reached 10%), and the static one typically 7% (15, many measured at room temperature, whose mean errors reached 21%)."}, "notes": ["Perturbation theory here doesn't take r²SCAN with spin, so the electronic permittivity is HSE06's, on the same structure.", "The indices and the reflectance, at normal incidence, hold well below the gap and above the vibrations, and the polarisability is by Clausius and Mossotti's relation. A single permittivity is a mean over directions, and the single index and the reflectance follow from the mean electronic permittivity. The principal indices are listed lowest first, and the birefringence is their spread.", "Tensors have x along a and y in the plane of a and b, and a Born tensor is that of the atom at its site's listed position, with a row for each direction of the field.", "The listed frequencies are harmonic, at Γ and transverse, with each degenerate set given once. Stability away from Γ wasn't calculated.", "The values leave out spin–orbit coupling.", "The remaining notes are on the crystal's structure and ground state.", "In our tests on oxides, the gap in r²SCAN with a U missed measured ones by 0.5 eV on average, and was about as often too wide as too narrow.", "r²SCAN+U can choose the wrong magnetic order, or give one to a crystal that really has none."], "structure": {"cell": {"a": 5.216, "c": 8.913}, "sites": [["Co", "2b", 0, 0, 0], ["Sn", "2c", "1/3", "2/3", 0.25], ["Te", "2d", "2/3", "1/3", 0.25], ["O", "12i", 0.0189, 0.3603, 0.631]], "relaxed_in": "r²SCAN+U (U = 2.3 eV on Co)", "starting_structure": "a calculated one from the Alexandria database"}, "values": {"static_permittivity": 10.4, "electronic_permittivity": 3.86, "ionic_permittivity": 6.57, "refractive_index": 1.96, "principal_refractive_indices": [1.864, 2.014, 2.014], "birefringence": 0.15, "reflectance_below_the_gap": 0.106, "electronic_polarisability_Å3_per_formula_unit": 12.2, "static_permittivity_tensor": [[10.5, 0, 0], [0, 10.5, 0], [0, 0, 10.3]], "electronic_permittivity_tensor": [[4.05, 0, 0], [0, 4.05, 0], [0, 0, 3.47]], "born_charges_e": [{"site": "Co", "mean": 2.56, "tensor": [[2.46, -0.12, 0], [0.12, 2.46, 0], [0, 0, 2.77]]}, {"site": "Sn", "mean": 3.96, "tensor": [[4.49, 0, 0], [0, 4.49, 0], [0, 0, 2.9]]}, {"site": "Te", "mean": 4.94, "tensor": [[5.44, 0, 0], [0, 5.44, 0], [0, 0, 3.93]]}, {"site": "O", "mean": -1.91, "tensor": [[-2.1, -0.28, 0.14], [-0.28, -2.03, -0.46], [0.19, -0.56, -1.6]]}], "infrared_active_frequencies_cm-1": [132, 153, 161, 183, 220, 277, 296, 339, 486, 525, 540, 587, 608, 659], "permittivity_that_each_adds": [0.13, 1.51, 0.01, 0.72, 0.13, 0.01, 0.99, 0.77, 0.44, 0.49, 1.18, 0.0, 0.12, 0.06], "other_optical_frequencies_cm-1": [77, 102, 142, 191, 269, 317, 327, 362, 365, 401, 473, 553, 554, 565, 610, 615, 638, 672, 672, 698], "highest_polar_longitudinal_frequency_cm-1": 718}, "ground_state": {"method": "r²SCAN+U", "program": "dft", "energy_above_hull_meV_per_atom": 63, "magnetic_order": "antiferromagnetic"}, "notes_on_the_results": {"notes": ["Of the 6.57 that the ions add to the mean permittivity, 1.51 comes from the vibration at 153 cm⁻¹ (kinetic energy 82% Co and 11% O), 1.18 from that at 540 cm⁻¹ (89% O) and 0.99 from that at 296 cm⁻¹ (46% Sn, 39% O and 13% Te). The lowest vibration that adds 0.1 or more is at 132 cm⁻¹ (55% Sn and 37% Te), and adds 0.13. The polar vibrations' mean frequency, weighted by what each adds and taken over inverse squares, is 231 cm⁻¹.", "The lowest optical vibration's kinetic energy is 38% Sn, 37% Te and 25% O, and the highest one's 82% O and 15% Te.", "The structure's symmetry forbids piezoelectricity.", "For comparison, the crystal was relaxed again and calculated wholly in PBEsol, with a U of 3.32 eV on Co. Its volume there is 0.3% smaller. Its gap on the k-mesh is then 1.56 eV. That gives a mean electronic permittivity of 4.69 and a static one of 11.8, with the lowest vibration at 75 cm⁻¹. That relaxation, and any run in PBEsol with phonons or Berry phases, count in this record's times, but not in its values."]}, "run_times": {"this_property": ["r²SCAN+U finite-difference Γ-point phonons with their ground state (18 atoms, 75 k-points, spin-polarised): 5.8 min on 16 vCPUs (AMD EPYC).", "r²SCAN+U single point with Berry-phase polarisation, 10 runs (18 atoms, 144 k-points, spin-polarised): 10 to 47 s each on 16 vCPUs (AMD EPYC), summing to 5.6 min.", "HSE06 single point (18 atoms, 32 k-points, spin-polarised): 2.3 min on 16 vCPUs (AMD EPYC).", "HSE06 DFPT permittivity and Born charges with their ground state (18 atoms, 32 k-points, further k-points of its own for the field's response, spin-polarised): 3.7 min on 32 vCPUs (AMD EPYC).", "PBEsol+U single point, 4 runs (18 atoms, spin-polarised): from 9 s (24 k-points, light settings) to 11 s (48 k-points) on 4 vCPUs (AMD EPYC), summing to 40 s.", "PBEsol+U single point (18 atoms, 245 k-points, spin-polarised): 12 s on 16 vCPUs (AMD EPYC).", "PBEsol+U search for the lowest filling of the orbitals, 2 runs (18 atoms, 18 k-points, spin-polarised, light settings): 6 to 22 s each on 4 vCPUs (AMD EPYC).", "PBEsol+U relaxation (18 atoms, 48 k-points, spin-polarised, 6 steps): 11 s on 16 vCPUs (AMD EPYC).", "PBEsol+U single point with band energies, 2 runs (18 atoms, 245 k-points, spin-polarised): 12 s (bands at 14 k-points) and 19 s (bands at 73 k-points) on 16 vCPUs (AMD EPYC).", "PBEsol+U DFPT Γ-point phonons, permittivity and Born charges with their ground state (18 atoms, 75 k-points, further k-points of its own for the field's response, spin-polarised): 2.4 min on 16 vCPUs (AMD EPYC).", "Together these used 6.6 vCPU-hours."]}}